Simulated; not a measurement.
{"material": "Pt(111) on MoO₂(010) (tugarinovite structure)", "family": "metal films on ceramics with which they would react", "design": {"metal": "Pt(111)", "substrate": "MoO2(010)"}, "interface": "Pt(111) on MoO₂(010) (tugarinovite structure)", "metal_structure": "fcc", "model": "A clean film on a clean face, at 0 K. It is strained to a common cell with at least six of its atoms to a layer, and never to a smaller one or a multiple of that, even where the two lattices match, so it usually meets the face at many different sites. The work of adhesion is the work to part them, or twice the metal's surface energy if that is less. The contact angle follows from it by the Young–Dupré equation.", "method": "r²SCAN+rVV10 with PAW at 450 eV, in the DFT code. The learned potential PET-MAD searched for the face's reconstruction and the film's placing, and DFT relaxed the lowest that it found, with the ceramic's lower half held and the film's outer layers rigid. There is no dipole correction. Each material's crystal and surface energy, and an insulator's band edges, were calculated once beforehand, and aren't among this design's timed runs.", "check_against_measurements": {"summary": "This method failed its check. On 45 pairs that would react, changes in the work of adhesion were 1.3 J/m² from those of liquid drops, mostly read at second hand, where 0.45 was allowed and predicting none gives 0.94. Under half of the large changes had the right sign. The drops' works were divided by 0.78, for temperature. A real drop lies on the products of its reaction, while this film lies on the unreacted crystal. The angle was not scored, and the height and any barrier are unchecked.", "properties": {}}, "known_limit": "The work to part is the strained film's, while the metal's surface energy is the unstrained one. The contact angle, the cap on the work of adhesion and any interface energy therefore mix the two, and may be biased where the strain changes the film's area by over 5%, as it does in this cell. The size of that bias wasn't calculated. There is no Hubbard U, and no spin unless the metal is a magnet, so the oxide's metal ions at the cut face may be poorly described.", "work_of_adhesion_J_per_m2": 0.96, "work_to_part_J_per_m2": 0.96, "work_to_part_before_sides_relax_J_per_m2": 1.59, "work_to_part_by_PET_MAD_J_per_m2": 0.11, "given_back_as_sides_relax_J_per_m2": {"film": 0.21, "ceramic": 0.42}, "contact_angle_degrees": 123, "metal_surface_energy_J_per_m2": 2.1, "ceramic_surface_energy_mean_of_both_faces_J_per_m2": 2.05, "first_layer_above_highest_ceramic_atom_angstrom": 1.91, "first_layer_to_nearest_ceramic_atom": {"Pt–O": {"least_angstrom": 2.08, "mean_angstrom": 2.7, "film_atoms": 13, "film_atoms_near_the_least": 4, "near_means_within_angstrom": 0.35}, "Pt–Mo": {"least_angstrom": 2.62, "mean_angstrom": 3.55, "film_atoms": 13, "film_atoms_near_the_least": 2, "near_means_within_angstrom": 0.35}}, "in_the_top_angstrom_of_a_cell_of_the_bare_face": "2 O", "area_angstrom2": 80.6, "film_principal_strains": [-0.0258, -0.0466], "angle_as_laid_between_film_shortest_in_plane_bond_and_face_shortest_repeat_degrees": 16.1, "k_mesh": [3, 3, 1], "crystals": ["MoO₂ is indexed in P21/c, with a = 5.522 Å, b = 4.864 Å, c = 5.625 Å, β = 120.2°, as DFT relaxed it. It started from the Materials Project's entry mp-559140, which PET-MAD relaxed first."], "structure_relaxed_by_PET_MAD": {"cell_angstrom": [[-0.076, -9.549, 0.0], [8.4, -4.774, 0.0], [0.0, 0.0, 30.532]], "elements": ["O", "O", "O", "O", "O", "O", "Mo", "Mo", "Mo", "Mo", "Mo", "Mo", "O", "O", "O", "O", "O", "O", "O", "O", "O", "O", "O", "O", "Mo", "Mo", "Mo", "Mo", "Mo", "Mo", "O", "O", "O", "O", "O", "O", "O", "O", "O", "O", "O", "O", "Mo", "Mo", "Mo", "Mo", "Mo", "Mo", "O", "O", "O", "O", "O", "O", "O", "O", "O", "O", "O", "O", "Mo", "Mo", "Mo", "Mo", "Mo", "Mo", "O", "O", "O", "O", "O", "O", "Pt", "Pt", "Pt", "Pt", "Pt", "Pt", "Pt", "Pt", "Pt", "Pt", "Pt", "Pt", "Pt", "Pt", "Pt", "Pt", "Pt", "Pt", "Pt", "Pt", "Pt", "Pt", "Pt", "Pt", "Pt", "Pt", "Pt", "Pt", "Pt", "Pt", "Pt", "Pt", "Pt", "Pt", "Pt", "Pt", "Pt", "Pt", "Pt", "Pt", "Pt", "Pt", "Pt", "Pt", "Pt", "Pt", "Pt", "Pt", "Pt", "Pt", "Pt", "Pt"], "positions_angstrom": [[4.262, -11.894, 5.5], [1.488, -7.12, 5.5], [7.113, -7.12, 5.5], [4.842, -9.082, 5.949], [2.067, -4.307, 5.949], [7.616, -13.856, 5.949], [0.717, -8.257, 6.766], [6.342, -8.257, 6.766], [3.568, -3.482, 6.766], [4.694, -10.72, 6.934], [1.92, -5.946, 6.934], [7.545, -5.946, 6.934], [0.892, -0.58, 7.657], [6.441, -10.129, 7.657], [3.667, -5.354, 7.657], [2.376, -7.668, 7.828], [8.002, -7.668, 7.828], [5.151, -12.443, 7.828], [2.436, -2.933, 8.226], [7.986, -12.482, 8.226], [5.211, -7.707, 8.226], [3.534, -10.074, 8.269], [0.76, -5.299, 8.269], [6.385, -5.299, 8.269], [1.974, -1.298, 9.26], [7.523, -10.847, 9.26], [4.749, -6.073, 9.26], [3.581, -8.239, 9.29], [0.807, -3.465, 9.29], [6.356, -13.014, 9.29], [1.909, -9.022, 10.223], [7.534, -9.022, 10.223], [4.76, -4.247, 10.223], [3.154, -6.62, 10.324], [0.379, -1.846, 10.324], [5.928, -11.395, 10.324], [3.184, -1.848, 10.671], [0.315, -6.635, 10.676], [5.959, -6.621, 10.674], [4.723, -9.013, 10.767], [1.942, -4.242, 10.761], [7.486, -13.786, 10.782], [0.765, -8.268, 11.678], [6.404, -8.258, 11.669], [3.625, -3.485, 11.658], [4.708, -10.843, 11.721], [1.914, -6.076, 11.718], [7.556, -6.069, 11.738], [0.837, -0.551, 12.733], [6.398, -10.088, 12.73], [3.59, -5.32, 12.693], [2.36, -7.703, 12.8], [7.984, -7.7, 12.831], [5.146, -12.477, 12.801], [2.446, -2.956, 13.212], [7.995, -12.499, 13.291], [5.221, -7.723, 13.213], [3.636, -10.112, 13.267], [0.844, -5.332, 13.255], [6.478, -5.326, 13.293], [1.981, -1.225, 14.064], [7.502, -10.764, 14.076], [4.724, -5.975, 14.023], [3.538, -8.253, 14.136], [0.774, -3.503, 14.15], [6.274, -13.012, 14.185], [2.225, -9.246, 15.198], [7.94, -9.295, 15.289], [4.988, -4.446, 15.181], [4.018, -6.981, 15.491], [1.305, -2.273, 15.537], [6.573, -11.654, 15.542], [2.942, -7.993, 17.988], [2.319, -5.423, 17.925], [1.679, -2.853, 17.902], [0.988, -9.816, 17.949], [0.371, -7.263, 17.926], [5.529, -8.716, 17.902], [4.901, -6.155, 17.974], [4.278, -3.588, 17.91], [3.574, -10.561, 17.925], [-0.284, -4.685, 17.859], [7.488, -6.88, 17.942], [6.804, -13.882, 17.912], [6.169, -11.3, 17.792], [3.075, -9.326, 20.383], [2.442, -6.742, 20.388], [1.816, -4.162, 20.333], [1.182, -1.608, 20.366], [0.478, -8.58, 20.379], [5.666, -10.083, 20.284], [5.04, -7.498, 20.384], [4.409, -4.914, 20.369], [3.706, -11.898, 20.352], [8.258, -10.777, 20.336], [7.621, -8.232, 20.343], [6.996, -5.648, 20.379], [6.295, -12.621, 20.332], [3.185, -10.652, 22.765], [2.556, -8.081, 22.765], [1.928, -5.51, 22.765], [1.299, -2.939, 22.765], [0.67, -0.368, 22.765], [5.775, -11.386, 22.765], [5.147, -8.815, 22.765], [4.518, -6.244, 22.765], [3.889, -3.674, 22.765], [8.366, -12.121, 22.765], [7.737, -9.55, 22.765], [7.108, -6.979, 22.765], [6.48, -4.408, 22.765], [4.074, -7.713, 25.032], [3.445, -5.143, 25.032], [2.816, -2.572, 25.032], [2.112, -9.55, 25.032], [1.483, -6.979, 25.032], [6.664, -8.448, 25.032], [6.035, -5.877, 25.032], [5.407, -3.306, 25.032], [4.702, -10.284, 25.032], [0.855, -4.408, 25.032], [8.626, -6.612, 25.032], [7.921, -13.59, 25.032], [7.293, -11.019, 25.032]]}, "structure_relaxed_by_DFT": {"cell_angstrom": [[-0.076, -9.549, 0.0], [8.4, -4.774, 0.0], [0.0, 0.0, 30.532]], "elements": ["O", "O", "O", "O", "O", "O", "Mo", "Mo", "Mo", "Mo", "Mo", "Mo", "O", "O", "O", "O", "O", "O", "O", "O", "O", "O", "O", "O", "Mo", "Mo", "Mo", "Mo", "Mo", "Mo", "O", "O", "O", "O", "O", "O", "O", "O", "O", "O", "O", "O", "Mo", "Mo", "Mo", "Mo", "Mo", "Mo", "O", "O", "O", "O", "O", "O", "O", "O", "O", "O", "O", "O", "Mo", "Mo", "Mo", "Mo", "Mo", "Mo", "O", "O", "O", "O", "O", "O", "Pt", "Pt", "Pt", "Pt", "Pt", "Pt", "Pt", "Pt", "Pt", "Pt", "Pt", "Pt", "Pt", "Pt", "Pt", "Pt", "Pt", "Pt", "Pt", "Pt", "Pt", "Pt", "Pt", "Pt", "Pt", "Pt", "Pt", "Pt", "Pt", "Pt", "Pt", "Pt", "Pt", "Pt", "Pt", "Pt", "Pt", "Pt", "Pt", "Pt", "Pt", "Pt", "Pt", "Pt", "Pt", "Pt", "Pt", "Pt", "Pt", "Pt", "Pt", "Pt"], "positions_angstrom": [[4.262, -11.894, 5.5], [1.488, -7.12, 5.5], [7.113, -7.12, 5.5], [4.842, -9.082, 5.949], [2.067, -4.307, 5.949], [7.616, -13.856, 5.949], [0.717, -8.257, 6.766], [6.342, -8.257, 6.766], [3.568, -3.482, 6.766], [4.694, -10.72, 6.934], [1.92, -5.946, 6.934], [7.545, -5.946, 6.934], [0.892, -0.58, 7.657], [6.441, -10.129, 7.657], [3.667, -5.354, 7.657], [2.376, -7.668, 7.828], [8.002, -7.668, 7.828], [5.151, -12.443, 7.828], [2.436, -2.933, 8.226], [7.986, -12.482, 8.226], [5.211, -7.707, 8.226], [3.534, -10.074, 8.269], [0.76, -5.299, 8.269], [6.385, -5.299, 8.269], [1.974, -1.298, 9.26], [7.523, -10.847, 9.26], [4.749, -6.073, 9.26], [3.581, -8.239, 9.29], [0.807, -3.465, 9.29], [6.356, -13.014, 9.29], [1.909, -9.022, 10.223], [7.534, -9.022, 10.223], [4.76, -4.247, 10.223], [3.154, -6.62, 10.324], [0.379, -1.846, 10.324], [5.928, -11.395, 10.324], [3.202, -1.852, 10.672], [0.285, -6.606, 10.696], [5.96, -6.616, 10.683], [4.736, -9.021, 10.731], [1.92, -4.238, 10.766], [7.453, -13.789, 10.784], [0.71, -8.228, 11.715], [6.412, -8.29, 11.672], [3.645, -3.469, 11.672], [4.778, -10.879, 11.716], [1.885, -6.071, 11.737], [7.538, -6.075, 11.746], [0.849, -0.497, 12.72], [6.446, -10.071, 12.635], [3.597, -5.339, 12.582], [2.313, -7.703, 12.829], [8.037, -7.731, 12.746], [5.21, -12.541, 12.724], [2.481, -2.929, 13.23], [7.962, -12.504, 13.308], [5.195, -7.721, 13.128], [3.685, -10.146, 13.148], [0.877, -5.351, 13.354], [6.486, -5.374, 13.383], [2.074, -1.165, 13.966], [7.502, -10.852, 14.299], [4.712, -5.898, 13.989], [3.571, -8.374, 14.021], [0.712, -3.531, 14.147], [6.291, -12.93, 14.336], [2.695, -9.545, 15.35], [7.554, -8.936, 15.082], [4.547, -4.294, 14.832], [4.234, -7.08, 15.354], [1.163, -2.156, 15.376], [5.707, -11.109, 15.047], [2.386, -7.411, 17.461], [1.801, -4.887, 17.178], [1.172, -2.328, 17.451], [0.447, -9.244, 17.416], [-0.117, -6.727, 16.743], [5.025, -8.221, 17.458], [4.4, -5.606, 17.501], [3.776, -3.085, 17.363], [3.05, -10.032, 17.415], [-0.794, -4.21, 17.263], [6.973, -6.363, 17.413], [6.343, -13.389, 16.916], [5.661, -10.854, 17.174], [2.687, -8.735, 19.822], [2.045, -6.146, 19.793], [1.434, -3.599, 19.763], [0.794, -1.019, 19.804], [0.081, -7.965, 19.763], [5.308, -9.505, 19.758], [4.667, -6.911, 19.853], [4.03, -4.317, 19.824], [3.329, -11.296, 19.755], [7.874, -10.213, 19.648], [7.253, -7.655, 19.78], [6.615, -5.028, 19.763], [5.919, -12.04, 19.631], [2.794, -10.091, 22.177], [2.165, -7.52, 22.177], [1.537, -4.949, 22.177], [0.908, -2.378, 22.177], [0.28, 0.193, 22.177], [5.384, -10.825, 22.177], [4.756, -8.254, 22.177], [4.127, -5.684, 22.177], [3.498, -3.113, 22.177], [7.975, -11.56, 22.177], [7.346, -8.989, 22.177], [6.718, -6.418, 22.177], [6.089, -3.847, 22.177], [3.683, -7.152, 24.444], [3.054, -4.582, 24.444], [2.426, -2.011, 24.444], [1.721, -8.989, 24.444], [1.092, -6.418, 24.444], [6.273, -7.887, 24.444], [5.644, -5.316, 24.444], [5.016, -2.745, 24.444], [4.311, -9.723, 24.444], [0.464, -3.847, 24.444], [8.235, -6.051, 24.444], [7.53, -13.029, 24.444], [6.902, -10.458, 24.444]]}, "notes_on_the_results": {"warnings": ["By PET-MAD's energies of known phases, these two would react, by 0.09 eV an atom. This is their contact before any new phase has grown."]}, "run_times": ["search of a film's placings with PET-MAD (124 atoms): 109 s on 16 vCPUs (AMD EPYC).", "r²SCAN+rVV10 relaxation of a slab, 5 runs (52 to 124 atoms): 47 to 2,351 s each on 16 vCPUs (AMD EPYC)."]}